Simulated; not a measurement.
{"formula": "Ni3Pd2In8", "space_group": "Cmmm", "property": "plasma frequency and Fermi velocity", "method": {"name": "r²SCAN", "program": "The DFT code and BoltzTraP2 26.3.1", "known_error": "In our tests on 28 metals, its plasma frequencies missed the measured ones by 13% in the median and were mostly too high, most of all in the magnets Fe and FeSn, at 1.7 and 2.6 times the measured."}, "notes": ["BoltzTraP2 interpolated the bands from 2445 irreducible k-points. The sums over the Fermi surface are at 300 K, without spin–orbit coupling. The plasma frequency is Drude's, unscreened. All electrons are taken to have one mean free path λ, which isn't calculated. Correlations that make electrons heavier are left out."], "structure": {"cell": {"a": 8.842, "b": 12.732, "c": 4.422}, "sites": [["Ni", "2a", 0, 0, 0], ["Ni", "4h", 0.2447, 0, 0.5], ["Pd", "4i", 0, 0.2497, 0], ["In", "4j", 0, 0.1238, 0.5], ["In", "4j", 0, 0.3817, 0.5], ["In", "8p", 0.2461, 0.3787, 0]], "relaxed_in": "r²SCAN", "starting_structure": "a calculated one from the Alexandria database"}, "values": {"plasma_frequency_eV": 6.0, "rms_fermi_velocity_1e5_m_per_s": 8.19, "resistivity_times_mean_free_path_1e-16_ohm_m2": 11.7, "lowest_plasma_frequency_eV": 5.73, "highest_plasma_frequency_eV": 6.41, "resistivity_times_mean_free_path_along_best_axis_1e-16_ohm_m2": 10.2, "resistivity_times_mean_free_path_along_worst_axis_1e-16_ohm_m2": 12.6}, "ground_state": {"method": "r²SCAN", "program": "dft", "energy_above_hull_meV_per_atom": 48, "magnetic_order": "none"}, "notes_on_the_results": {"notes": ["The plasma frequency is 6.41 eV along c, 5.82 along b and 5.73 along a, with a root mean square of 6.00. On their own k-mesh, these sums have 0.39 states per eV and atom at the Fermi level.", "The resistivity times λ is 10.2 × 10⁻¹⁶ Ω m² along c, 12.6 along b and 12.6 along a, with a harmonic mean of 11.7."]}, "run_times": {"this_property": ["r²SCAN single point with band energies, 11 runs (13 atoms, 180 k-points): from 10 s (bands at 65 k-points) to 87 s (bands at 815 k-points) on 16 vCPUs, summing to 7.0 min.", "BoltzTraP2, band interpolation and Boltzmann transport, 5 runs (13 atoms, 8 bands): from 9 s (65 irreducible k-points) to 46 s (2,445 irreducible k-points) on 4 vCPUs (AMD EPYC), summing to 94 s.", "Together these used 2.0 vCPU-hours."]}}